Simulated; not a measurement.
{"series": "Ti(CH3CH(CH2)CH3)(N(CH3)2)2Cl* + H* → Ti(N(CH3)2)2Cl* + CH3CH(CH3)CH3* (CH3CH(CH2)CH3 is isobutyl, C4H9), on the clean faces of conductors", "what_changes": "the face", "about": "These values are gathered from the members' own records, and the series may have further members that aren't given here. A pair of members is compared in the methods that have both. The methods disagree on it if two put it in opposite orders, each by more than any stated margin, and it's otherwise too close to tell if one is within that margin. Signs are counted likewise. A percentage is null where the mean size is within the margin. Agreement between methods doesn't show that they're right.", "quantities": [{"quantity": "the reaction's energy, in eV", "methods_and_checks": ["Plane-wave PAW DFT. rev-vdW-DF2 made the structures and vibrations, from starts that learned potentials proposed, and r²SCAN+rVV10, optB88-vdW and RPBE are single points on those structures. optB88-vdW is close kin to rev-vdW-DF2, so their agreement shows little, and RPBE has no dispersion, so it binds large fragments too weakly. A star marks what is adsorbed. Each fragment is alone in its cell on a clean face, where a film that grows is crowded and rough. Energies are electronic, with no zero-point energy unless they say so. Against 9 binding energies of H, O and small molecules on Ru, Rh and Ir, derived from measurements, the mean absolute error was 0.33 eV (29% of the mean size) in rev-vdW-DF2, 0.49 (43%) in r²SCAN+rVV10, 0.33 (29%) in optB88-vdW and 0.29 (25%) in RPBE. In rev-vdW-DF2, all of them were too strong. RPBE's error is mostly that of NH₃ and two alkanes, which it binds too weakly or not at all. In rev-vdW-DF2, 7 differences between them of over 0.2 eV (0.61 on average) were 25% off, and 100% had the right sign. So rev-vdW-DF2 missed our pass mark (0.2 eV and 25%, with differences under 50% off and 85% right in sign). Trends between faces are barely tested. No measured case had a halogen, a precursor or a large ligand, or was on Mo or a compound. In all 26 whole reactions that were checked against tabulated enthalpies (of metal halides, carbonyls and RuO₄), all four methods put the way from the gaseous precursor to the film too far uphill, by a mean 1.6 to 1.9 eV a molecule (47% to 57% of the mean size). Their spread doesn't show this error, and how it's shared among the steps is unknown."], "members": [{"member": "Al₃Ti(110)", "rev-vdW-DF2": -0.97, "r²SCAN+rVV10": -0.96, "optB88-vdW": -1.01, "RPBE": -1.76}, {"member": "γ-TiAl(110)", "rev-vdW-DF2": -0.49, "r²SCAN+rVV10": -0.45, "optB88-vdW": -0.53, "RPBE": -1.24}], "agreement": {"margin": 0.05, "all methods but RPBE": {"on_each_member's_sign": {"agree": 2, "disagree": 0}, "on_each_pair's_order": {"agree": 1, "disagree": 0}}, "all methods": {"on_each_member's_sign": {"agree": 2, "disagree": 0}, "on_each_pair's_order": {"agree": 1, "disagree": 0}}, "r²SCAN+rVV10 against rev-vdW-DF2": {"on_each_member's_sign": {"agree": 2, "disagree": 0}, "on_each_pair's_order": {"agree": 1, "disagree": 0}, "mean_difference": 0.025, "mean_absolute_difference_as_percent_of_the_mean_size": 3.4, "mean_absolute_difference_in_changes_between_members_as_percent_of_their_mean_size": 6.2}, "optB88-vdW against rev-vdW-DF2": {"on_each_member's_sign": {"agree": 2, "disagree": 0}, "on_each_pair's_order": {"agree": 1, "disagree": 0}, "mean_difference": -0.04, "mean_absolute_difference_as_percent_of_the_mean_size": 5.5, "mean_absolute_difference_in_changes_between_members_as_percent_of_their_mean_size": 0.0}, "RPBE against rev-vdW-DF2": {"on_each_member's_sign": {"agree": 2, "disagree": 0}, "on_each_pair's_order": {"agree": 1, "disagree": 0}, "mean_difference": -0.77, "mean_absolute_difference_as_percent_of_the_mean_size": 105.5, "mean_absolute_difference_in_changes_between_members_as_percent_of_their_mean_size": 8.3}}}, {"quantity": "the barrier, as the rise from the reactants to the highest of them, the top and the products, in eV", "methods_and_checks": ["Plane-wave PAW DFT. rev-vdW-DF2 made the structures and vibrations, from starts that learned potentials proposed, and r²SCAN+rVV10, optB88-vdW and RPBE are single points on those structures. optB88-vdW is close kin to rev-vdW-DF2, so their agreement shows little, and RPBE has no dispersion, so it binds large fragments too weakly. A star marks what is adsorbed. Each fragment is alone in its cell on a clean face, where a film that grows is crowded and rough. Energies are electronic, with no zero-point energy unless they say so. Against 15 barriers of small molecules on Ru, Rh, Ir and NiAl, derived from measurements (three are those of functionals that match molecular beams, one of them RPBE), the mean absolute error was 0.41 eV (46% of the mean size) in rev-vdW-DF2, 0.50 (55%) in r²SCAN+rVV10, 0.35 (39%) in optB88-vdW and 0.16 (18%) in RPBE. On average rev-vdW-DF2 put the 7 from the gas 0.56 eV (77%) too low, the 5 splittings on the surface 0.29 eV (31%) too low and the 3 recombinations 0.28 eV (22%) too high. In rev-vdW-DF2, 29 differences between them of over 0.2 eV (0.87 on average) were 58% off, and 86% had the right sign. So rev-vdW-DF2 missed our pass mark (0.2 eV and 25%, with differences under 50% off and 85% right in sign). RPBE met it. Trends between faces are barely tested. No measured case had a halogen, a precursor or a large ligand, or was on Mo or a silicide. In all 26 whole reactions that were checked against tabulated enthalpies (of metal halides, carbonyls and RuO₄), all four methods put the way from the gaseous precursor to the film too far uphill, by a mean 1.6 to 1.9 eV a molecule (47% to 57% of the mean size). Their spread doesn't show this error, and how it's shared among the steps is unknown."], "members": [{"member": "Al₃Ti(110)", "rev-vdW-DF2": 0.42, "r²SCAN+rVV10": 0.42, "optB88-vdW": 0.39, "RPBE": 0.17}, {"member": "γ-TiAl(110)", "rev-vdW-DF2": 0.93, "r²SCAN+rVV10": 0.97, "optB88-vdW": 0.91, "RPBE": 0.72}], "agreement": {"margin": 0.05, "all methods but RPBE": {"on_each_member's_sign": {"agree": 2, "disagree": 0}, "on_each_pair's_order": {"agree": 1, "disagree": 0}}, "all methods": {"on_each_member's_sign": {"agree": 2, "disagree": 0}, "on_each_pair's_order": {"agree": 1, "disagree": 0}}, "r²SCAN+rVV10 against rev-vdW-DF2": {"on_each_member's_sign": {"agree": 2, "disagree": 0}, "on_each_pair's_order": {"agree": 1, "disagree": 0}, "mean_difference": 0.02, "mean_absolute_difference_as_percent_of_the_mean_size": 3.0, "mean_absolute_difference_in_changes_between_members_as_percent_of_their_mean_size": 7.8}, "optB88-vdW against rev-vdW-DF2": {"on_each_member's_sign": {"agree": 2, "disagree": 0}, "on_each_pair's_order": {"agree": 1, "disagree": 0}, "mean_difference": -0.025, "mean_absolute_difference_as_percent_of_the_mean_size": 3.7, "mean_absolute_difference_in_changes_between_members_as_percent_of_their_mean_size": 2.0}, "RPBE against rev-vdW-DF2": {"on_each_member's_sign": {"agree": 2, "disagree": 0}, "on_each_pair's_order": {"agree": 1, "disagree": 0}, "mean_difference": -0.23, "mean_absolute_difference_as_percent_of_the_mean_size": 34.1, "mean_absolute_difference_in_changes_between_members_as_percent_of_their_mean_size": 7.8}}}]}